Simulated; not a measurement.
{"formula": "Ba2LuCrO6", "space_group": "Fm-3m", "property": "magnetic ground state among collinear orders", "method": {"name": "r²SCAN+U (U = 1 eV on Cr)", "program": "dft", "known_error": "On oxides and halides with a U in our tests, it told rightly whether a magnet has a net moment or is an antiferromagnet in 158 of 184, missed measured ordered moments by 0.3 μB on average, and gave an order to 10 of 11 that really have none. Its competing phases and elements may have used any of our builds. Put on one zero, their energies agreed within 0.13 meV per atom in nine of ten, but about one magnetic run in fifty ended in another state."}, "notes": ["The moments are spins alone, and a site's is that within a sphere whose radius is about 0.4 of its atom's shortest bond."], "caution": "Some of these results are doubtful; see the notes after them.", "values": {"magnetic_order": "ferromagnetic", "kind_of_order_is_decided_in_this_method": true, "net_moment_μB_per_formula_unit": 1.0, "magnetisation_T": 0.086, "site_moments_μB": {"Cr": 1.02, "O": -0.03}, "list_of_orders": [{"order": "parallel spins", "energy_meV_per_magnetic_atom": 0}, {"order": "spins opposed in 1/4 of the Cr–Cr pairs at 5.76 Å", "energy_meV_per_magnetic_atom": 5.1}, {"order": "spins opposed in half of the Cr–Cr pairs at 5.76 Å", "energy_meV_per_magnetic_atom": 9.8}, {"order": "spins opposed in 2/3 of the Cr–Cr pairs at 5.76 Å", "energy_meV_per_magnetic_atom": 16.5}]}, "structure": {"cell": {"a": 8.152}, "sites": [["Ba", "8c", 0.25, 0.25, 0.25], ["Lu", "4a", 0, 0, 0], ["Cr", "4b", 0.5, 0.5, 0.5], ["O", "24e", 0.2687, 0, 0]], "relaxed_in": "r²SCAN+U (U = 1 eV on Cr)", "starting_structure": "a calculated one from the Alexandria database"}, "ground_state": {"method": "r²SCAN+U", "program": "dft", "energy_above_hull_meV_per_atom": 82}, "notes_on_the_results": {"notes": ["By their coarse meshes of k-points, the list's energies can be several meV off.", "This is the lowest state found from eight collinear starts. The list's distances and energies, per Cr, are from rougher runs with fewer k-points, on the structure relaxed from parallel spins. With the two compared states relaxed and with the full k-points, the best other state of short period (spins opposed in half of the pairs at 5.76 Å) lies 6.7 meV per Cr higher. An order that turns over less often, as with two layers up and two down, or unevenly, as with one spin in four, lies closer to parallel spins, at +4.5 meV per Cr with the full k-points, but isn't counted as the best other state. The list leaves out the state without moments, which lies at +559.", "The electrons with a U may settle in several states, and this is the lowest that a search found in this cell. The orbitals with a U have less symmetry than the starting structure, and the atoms were free to follow. A run that starts from free atoms' orbitals, with high parallel spins, ends instead in a metal. That lies 10 meV per atom above the lowest state that a search of the orbitals finds, with both on a starting guess that a learned potential had relaxed and DFT hadn't.", "In our tests on oxides of tetravalent or pentavalent Cr, so narrow a gap in r²SCAN with a U was typically a quarter of HSE06's. So it may be several times too narrow, though the only one that we could set against measurement was too wide."]}}